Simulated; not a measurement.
{"material": "amorphous Ge₁₆Sb₁₃Se₇₁", "nominal_atomic_percent": {"Ge": 16.0, "Sb": 13.0, "Se": 71.0}, "how_its_cells_were_made": "A learned potential (a NEP) cooled 6 melts of about 100 atoms (starting temperature 1200 K) at 0.7 K/ps, under 0.3 GPa, and another, PET-MAD, annealed them. VASP, in r²SCAN+rVV10 without spin, then relaxed each glass's atoms and volume at 0 K. The melts were cooled under a load, which was chosen to bring six trial glasses near their measured densities. So fast a quench leaves more disorder than a real glass has, and the composition may really crystallise or unmix.", "cell": "Number 6 of 6. One cell's values scatter about the glass's.", "atoms_in_the_cell": {"Ge": 16, "Sb": 14, "Se": 73}, "structure": {"method": "A learned potential's quench, last relaxed in r²SCAN+rVV10 by our DFT code.", "cubic_cell_side_angstrom": 14.607, "positions_angstrom": {"Ge": [[14.34, 0.72, 11.63], [2.24, 3.97, 4.41], [12.85, 0.38, 0.03], [6.51, 14.56, 9.07], [7.64, 7.51, 5.61], [1.24, 7.54, 0.65], [11.15, 12.48, 1.52], [0.22, 4.05, 10.06], [0.25, 10.7, 7.05], [9.9, 9.44, 9.3], [8.92, 2.05, 4.43], [5.76, 1.39, 11.84], [9.12, 10.6, 0.33], [9.32, 12.36, 8.64], [6.03, 12.62, 0.81], [12.52, 7.14, 1.67]], "Sb": [[5.48, 5.14, 4.47], [1.72, 1.0, 1.65], [1.32, 12.72, 9.69], [5.53, 9.05, 9.78], [3.77, 9.59, 14.16], [11.22, 0.89, 7.02], [13.13, 0.36, 3.88], [3.53, 9.9, 3.12], [8.91, 6.34, 11.47], [6.02, 1.54, 2.57], [14.5, 7.77, 5.48], [1.37, 2.19, 7.03], [9.95, 5.49, 3.77], [5.33, 5.89, 12.04]], "Se": [[10.41, 10.72, 7.33], [7.11, 9.69, 6.39], [9.12, 2.55, 12.19], [13.92, 11.11, 9.16], [1.1, 0.12, 3.98], [7.53, 14.29, 1.61], [13.94, 2.16, 1.12], [10.59, 8.19, 12.33], [9.45, 4.42, 13.46], [6.68, 7.22, 3.43], [4.21, 13.42, 14.26], [0.38, 5.3, 0.67], [8.65, 2.73, 2.23], [2.16, 11.03, 1.34], [9.9, 14.53, 4.99], [0.38, 2.94, 12.19], [2.12, 4.05, 8.68], [4.19, 13.99, 2.97], [14.34, 6.18, 10.97], [10.51, 14.28, 9.21], [14.23, 8.84, 1.83], [7.14, 3.13, 10.66], [4.99, 9.1, 7.18], [8.34, 7.67, 9.08], [1.85, 8.97, 6.79], [7.24, 12.93, 7.57], [3.65, 1.54, 10.81], [0.46, 7.39, 9.12], [14.47, 0.28, 9.34], [13.43, 10.18, 5.26], [4.76, 13.78, 5.28], [5.79, 10.4, 1.83], [1.51, 12.79, 6.85], [4.14, 0.09, 8.87], [10.11, 3.67, 5.68], [3.7, 11.94, 6.19], [3.04, 6.17, 4.77], [10.4, 8.12, 2.19], [5.62, 2.48, 13.91], [8.85, 8.21, 0.43], [10.04, 5.13, 9.47], [5.9, 8.16, 13.07], [8.95, 11.17, 10.65], [11.82, 8.58, 10.37], [13.17, 7.19, 7.66], [14.38, 13.13, 0.23], [7.0, 14.06, 11.36], [4.46, 6.68, 9.76], [12.12, 0.5, 12.4], [6.6, 5.69, 6.72], [3.49, 7.63, 1.62], [3.87, 11.47, 12.26], [13.24, 12.56, 2.68], [9.3, 11.45, 2.56], [12.94, 5.98, 14.25], [13.19, 13.95, 6.3], [6.68, 1.73, 5.14], [11.23, 3.16, 10.16], [0.06, 3.69, 5.28], [11.3, 11.17, 14.17], [2.67, 3.46, 2.14], [7.38, 11.54, 13.67], [13.07, 3.41, 8.61], [7.45, 2.14, 8.57], [3.31, 2.92, 13.34], [12.58, 5.66, 3.54], [9.99, 7.38, 5.59], [3.14, 10.04, 10.41], [1.77, 8.28, 13.06], [3.61, 2.59, 5.76], [10.73, 0.16, 1.07], [1.05, 13.67, 12.66], [3.05, 5.32, 13.19]]}}, "density": {"method": "The volume that VASP's r²SCAN+rVV10 gave after the learned potential's quench.", "known_error": "It was about 4% under the measured density in 32 chalcogenide glasses and films.", "g_per_cm3": 4.6}, "thermal_conductivity": {"method": "Calculated by the harmonic theory of Allen and Feldman, in r²SCAN+rVV10 without spin, by our plane-wave PAW DFT code. That relaxed the cell's atoms again at its volume, to 0.003 eV/Å, and found its force constants by perturbation theory, at 300 eV and Γ. They were interpolated to 4×4×4 wavevectors. The long-ranged forces of the Born charges are left out in this cell, where the filled and empty levels at that k-point, which may be a defect's, lie within 0.5 eV, and the levels there are smeared by 0.05 eV. A mode's diffusivity sums its couplings to the others by the heat flux, and we gave that sum's delta function a Gaussian's standard deviation of 0.36 meV, which is four spacings of the lower half of the modes. The modes have Bose–Einstein statistics, and the structure is frozen at every temperature. Anharmonicity, the long free paths of sound waves, any electrons' heat and a film's interfaces are left out.", "known_error": "It usually reads low, and it failed its check on changes. For about 35 chalcogenide glasses and films at room temperature, it gave a median of about 0.75 of the measured value, and 0.6 to 1.15 for eight in ten. Most bulk selenides read about 0.7, as did Ge₂Sb₂Te₅, the best-measured film, while one laboratory's films and two Te-rich glasses mostly read high. It followed the changes among bulk Ge–Ga–Se glasses, but among like tellurides it did worse than assuming none. Other temperatures are unchecked, and many such glasses soften or crystallise below 600 K.", "cautions": ["Some of these results are doubtful; see the notes after them."], "at_300_k_w_per_m_k": 0.145, "along_x_y_and_z_at_300_k_w_per_m_k": [0.153, 0.159, 0.124], "by_temperature_w_per_m_k": {"100 K": 0.133, "150 K": 0.14, "200 K": 0.143, "250 K": 0.144, "300 K": 0.145, "400 K": 0.146, "500 K": 0.146, "600 K": 0.147}, "notes_on_the_results": {"cautions": ["In this cell, some interpolated modes away from Γ are imaginary, and are left out."]}}, "run_times": ["r²SCAN+rVV10 relaxation, perturbation theory and Allen–Feldman sums in our DFT code (103 atoms): 1,239 s on 16 vCPUs (AMD EPYC)."]}